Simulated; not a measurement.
{"material": "amorphous As₃₂Ge₁₈Se₅₀", "family": "chalcogenide glasses", "design": {"Ge": 18, "As": 32, "Sb": 0, "Si": 0, "Ga": 0, "chalcogens": {"Se": 100}}, "nominal_atomic_percent": {"As": 32, "Ge": 18, "Se": 50.0}, "method": "A learned potential (a NEP fitted to r²SCAN-D3) cooled 16 melts of about 400 atoms from 1400 K at 0.5 K/ps in LAMMPS. The melts were cooled under 0.1 GPa, which was then released. The densities and neighbours are the potential's, at 300 K, over the 16 that stayed amorphous. The mean coordination counts an atom's neighbours, which lie within 1.18 times the sum of the covalent radii. The neighbours are counted in the same way. The rest are means over small cells, which the potential quenched faster. r²SCAN-D3 in the DFT code relaxed the atoms without spin, in a cell whose volume the potential had set, and HSE06 was run on the result. A gap lies between a cell's highest filled and lowest empty levels at Γ. The gap without tail states leaves about four orbitals per hundred atoms out of each band. The formation energy is from the elements' crystals, with no correction. The quench is many orders of magnitude faster than any real melt's, and the glass has no hydrogen or pores, so a deposited film may be denser or lighter. This composition may crystallise or unmix when it is really melted. In tests r²SCAN-D3 lowered the potential's resting cells by 20 to 75 meV/atom, so the potential's structures are approximate.", "check_against_measurements": {"summary": "This method's density was compared with 44 bulk chalcogenide glasses. It was 5% low on average and 12% low at worst, and a change between any two was off by 4.4% (root mean square). Between like glasses of one series it did no better than keeping the volume of an atom constant. The error follows the composition, for a reason that is unchecked. Ge–As–Se glasses with at most 25% Ge and at least 60% Se were 6 to 10% too light and GeS₂ 12%, while selenides with 33 to 40% Ge were within 2%, glasses with Ga within about 3%, and tellurides 0 to 5% too light. The number density is the same quantity over the known mean mass, so it has the same errors. No deposited film was compared, and nor was any gap, formation energy or coordination number.", "properties": {"density": {"bar": "met", "least_change_taken_as_resolved": "13%"}, "number density": {"bar": "met", "least_change_taken_as_resolved": "13%"}}}, "density_g_per_cm3": {"mean": 4.233, "standard_error": 0.009}, "atoms_per_nm3": {"mean": 33.307, "standard_error": 0.073}, "mean_coordination": {"mean": 2.696, "standard_error": 0.002}, "formation_energy_ev_per_atom": {"mean": -0.07, "standard_error": 0.002}, "r2scan_gap_ev": {"mean": 0.783, "standard_error": 0.04}, "r2scan_gap_without_tail_states_ev": {"mean": 1.6, "standard_error": 0.018}, "hse06_gap_ev": {"mean": 1.127, "standard_error": 0.065}, "hse06_gap_without_tail_states_ev": {"mean": 2.073, "standard_error": 0.02}, "each_glass_density_g_per_cm3": [4.203, 4.234, 4.199, 4.244, 4.184, 4.209, 4.181, 4.231, 4.247, 4.279, 4.245, 4.188, 4.272, 4.312, 4.25, 4.248], "neighbours": {"As": {"As": {"number": 1.38, "distance_angstrom": 2.515}, "Ge": {"number": 0.315, "distance_angstrom": 2.491}, "Se": {"number": 1.316, "distance_angstrom": 2.43}}, "Ge": {"As": {"number": 0.561, "distance_angstrom": 2.491}, "Ge": {"number": 0.059, "distance_angstrom": 2.522}, "Se": {"number": 3.329, "distance_angstrom": 2.401}}, "Se": {"As": {"number": 0.843, "distance_angstrom": 2.43}, "Ge": {"number": 1.198, "distance_angstrom": 2.401}, "Se": {"number": 0.001, "distance_angstrom": 2.32}}}, "small_cells": {"asked": 6, "relaxed": 6, "with_hse06": 6, "whose_relaxation_ended_early": 0, "with_crystalline_order": 0}, "run_times": ["a learned potential's quench at 0.5 K/ps in LAMMPS, 4 melts to a run, 4 runs (400 atoms): 5,649 to 5,680 s each on 4 vCPUs (AMD EPYC).", "a learned potential's quench of 6 small cells in LAMMPS (82 atoms): 491 s on 4 vCPUs (AMD EPYC).", "r²SCAN-D3 relaxation, 6 runs (80 to 82 atoms): 139 to 354 s each on 16 vCPUs (AMD EPYC, Intel Xeon).", "r²SCAN-D3 single point, 6 runs (80 to 82 atoms): 11 to 24 s each on 16 vCPUs (AMD EPYC, Intel Xeon).", "HSE06 single point, 6 runs (80 to 82 atoms): 30 to 77 s each on 16 vCPUs (AMD EPYC, Intel Xeon)."]}